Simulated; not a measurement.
{"what": "The least recoil energy that knocks S off a surface, as in sputtering and in the ion step of plasma atomic layer etching", "surface": "a monolayer of MoS₂, then modified (S replaced by 2 O: 4 in the cell, or 2.9 per nm²)", "kick": "It's given to the S atom, along the outward normal.", "series": "Other records change the material, its ending, the modifier, its coverage, the kicked atoms or the angle.", "method": "Born–Oppenheimer molecular dynamics in plane-wave PAW DFT, with r²SCAN in VASP, a cutoff of 400 eV and no dipole correction. It has Γ alone, Gaussian smearing of 0.08 eV, whose free energy it follows, and the PAW files Mo, O and S.", "search": "The kicked atoms are given one common velocity, and the rest start still, at 0 K. Velocity Verlet moves them on VASP's forces, with no thermostat and a time step that keeps each move under about 0.1 Å. As bonds stretch, the electrons are solved again from spin-polarised starts, and a lower state is taken. A trial near the threshold then goes back to about where that state became the lower. The energy that it still gains is added to the outward motion of the kicked atoms and their ligands. A trial ends once the leading atom has turned back, or has come clear, with whatever it carries, by 2.5 Å more than the covalent radii's sum and at least 4 Å, or by 0.8 Å less once it's over the whole slab and pulled by under 0.2 eV/Å. One that does neither in 1.6 ps or 700 steps, or that nears the slab's next image, counts as not leaving. One that is clear counts as leaving if it has energy to spare. That is its kinetic energy along the normal, less the binding that remains and the numerical drift of the total energy, of which a hot molecule, or one with atoms that weren't kicked, is charged only its rise's share. The binding comes from the slab and the fragment calculated apart, each neutral and as it stands. Kicks are tried until one that takes it off and one that doesn't lie within 6%. That assumes that a stronger kick never does less, which can fail where the atom runs into others or can take them with it. Where that seemed likely, a weaker kick was tried too.", "limits": "This is one site and one direction, and counts only the first flight. What leaves is taken to be neutral, and the electrons stay in their lowest state that was found. Their total spin is free to change, which a real flight may be too quick for, and would then cost more. There are no vibrations, which would spread the threshold, and no spin–orbit coupling, which would lower it for a heavy open-shell atom. It isn't the ion energy at which sputtering begins, since an ion passes on only part of its energy, and that has to be turned outwards.", "check_against_measurements": "Three thresholds in r²SCAN were checked against electron-beam damage. A threshold's largest part is the energy to free an atom, which was checked by 24 elements' cohesive energies, without zero-point or spin–orbit terms. In r²SCAN those are a mean of 0.36 eV (6%) off, and the differences between elements 0.51 eV (25%), of which 94% have the right sign. The three thresholds meet the marks that were set beforehand, and those differences miss theirs, of 20%. Neither check has a surface of this sort, so it's unchecked.", "slab": "Mo₁₆O₈S₂₈, over 140 Å². The sheet has the bulk crystal's lattice, and hangs free. The modified layer is the lowest, in r²SCAN+rVV10 in our DFT code, of those that learned potentials proposed after 20,182 trial structures. A plasma leaves a layer that is less ordered, and often thicker. Its lattice is r²SCAN+rVV10's, from our DFT code. Its free atoms were relaxed in r²SCAN in VASP, to a largest force of 0.04 eV/Å.", "threshold_in_r²SCAN": {"eV": 7.56, "between_eV": [7.37, 7.75], "found": "as the middle of those two kicks, to within 2.5%", "the_S_leaves_just_above_it_as": "S", "ratio_to_the_frozen_removal_energy": 1.31}, "the_kicked_atoms": {"about": "In r²SCAN, before the kick. Bonds are judged by distance, up to 1.25 times the covalent radii's sum, but none is counted between a compound's cations, and only one for an H on a non-metal. Bader's charges scatter by about 0.1 e between like atoms.", "kicked_mass_Da": 32.1, "depth_of_the_S_under_the_highest_atom_Å": 2.17, "bonds_to_the_rest_Å": {"S–Mo": [2.42, 2.44, 2.45, 2.73]}, "in_the_way": "Going straight, a kicked S would pass 1.95 Å from O 51. They're 2.92 Å apart at rest, and their covalent radii sum to 1.71.", "Bader_charges_e": {"the_kicked_S": -0.69, "mean_of_the_atoms_that_hold_it": {"Mo": 1.42}}, "the_slab's_gap_on_these_k_points_eV": 0.48, "the_slab's_moment_μB": 0.0}, "frozen_removal_energy": {"about": "The energy to take the kicked atoms far away with every atom frozen, theirs and the slab's, as single points on the r²SCAN structure. The slab and the free atoms are each neutral, and each the lowest that a few starting spins led to. The other methods start from r²SCAN's electronic states, and only rVV10 has long-range dispersion. Nothing relaxes, so it's more than a desorption energy.", "eV": {"r²SCAN": 5.78, "r²SCAN+rVV10": 6.0, "PBEsol": 6.38, "RPBE": 5.06, "HSE06": 5.76}, "the_methods": "agree that it costs energy", "spread_eV": 1.31, "spread_%_of_r²SCAN's": 22.7, "moments_in_r²SCAN_μB": {"free S": 2, "the slab that is left": 2.0}}, "trials_in_r²SCAN": [{"kick_eV": 7.164, "outcome": "the S turned back", "after_fs": 122, "steps_calculated": 72, "highest_rise_Å": 2.67, "gained_by_changes_of_spin_state_eV": 0.02, "drift_of_the_total_energy_%_of_the_kick": 0.1}, {"kick_eV": 7.37, "outcome": "the S turned back", "after_fs": 130, "steps_calculated": 55, "highest_rise_Å": 2.85, "gained_by_changes_of_spin_state_eV": 0.04, "drift_of_the_total_energy_%_of_the_kick": 0.0}, {"kick_eV": 7.75, "outcome": "S leaves", "after_fs": 175, "steps_calculated": 67, "highest_rise_Å": 5.09, "kinetic_energy_along_the_normal_eV": 0.86, "binding_that_remains_eV": 0.04, "spare_eV": 0.81, "gained_by_changes_of_spin_state_eV": 0.04, "drift_of_the_total_energy_%_of_the_kick": 0.3}, {"kick_eV": 8.385, "outcome": "S leaves", "after_fs": 134, "steps_calculated": 58, "highest_rise_Å": 5.18, "kinetic_energy_along_the_normal_eV": 1.76, "binding_that_remains_eV": 0.04, "spare_eV": 1.72, "gained_by_changes_of_spin_state_eV": 0.04, "drift_of_the_total_energy_%_of_the_kick": 0.0}], "the_slowest_flight_that_left": {"about": "In r²SCAN, after the kick of 7.75 eV. The rise, the kinetic energy and the pull are along the normal, for the centre of mass of the kicked atoms with any ligands that hung on them, less any that have broken away. Their moment is that within the PAW spheres, which hold only part of it.", "columns": ["fs", "rise_Å", "kinetic_energy_eV", "the_cell's_potential_energy_eV", "pull_back_eV_per_Å", "moment_μB"], "rows": [[8.1, 0.54, 6.43, 1.31, 4.08, 0.01], [17.57, 1.06, 4.06, 3.54, 4.42, 0.02], [27.66, 1.5, 2.44, 4.93, 2.63, 0.3], [43.21, 2.03, 1.58, 5.73, 1.22, 0.81], [61.12, 2.53, 1.07, 6.32, 0.78, 0.99], [82.12, 3.03, 0.82, 6.51, 0.31, 1.1], [106.12, 3.54, 0.75, 6.45, -0.01, 1.1], [130.12, 4.06, 0.83, 6.4, -0.19, 1.12], [151.12, 4.54, 0.87, 6.01, -0.02, 1.13], [172.12, 5.02, 0.87, 5.86, 0.03, 1.13]], "hardest_pull_eV_per_Å": 4.6, "at_a_rise_of_Å": 0.89, "as_S_comes_clear": {"angle_from_the_normal_deg": 10, "kinetic_energy_of_its_sideways_motion_eV": 0.02, "kinetic_energy_of_the_slab_eV": 1.01, "largest_move_of_an_atom_of_the_slab_Å": 0.54}}, "least_energy_of_a_particle_that_could_give_the_kick": {"about": "By the kinematics of one elastic head-on collision, from the r²SCAN threshold. They hold only for one direct hit from behind the atom, as by an electron that has crossed a thin foil, and aren't thresholds for a plasma's ions.", "an_ion_eV": {"He": 19.2, "Ne": 7.97, "Ar": 7.65, "Kr": 9.44, "Xe": 12.0}, "an_electron_keV": 101.0}, "tests_of_the_method": {"The frozen removal energy in r²SCAN on a shifted 2×2 mesh": {"eV": 5.69, "difference_eV": -0.09, "difference_%": -1.5}}, "structure": {"about": "In Å, with atoms counted from 0.", "cell": [[12.693, 0.0, 0.0], [-6.346, 10.992, 0.0], [0.0, 0.0, 19.3]], "symbols": ["S", "S", "S", "S", "S", "S", "S", "S", "S", "S", "S", "S", "S", "S", "S", "S", "Mo", "Mo", "Mo", "Mo", "Mo", "Mo", "Mo", "S", "Mo", "Mo", "Mo", "Mo", "Mo", "Mo", "S", "S", "S", "S", "S", "O", "S", "S", "S", "Mo", "S", "S", "Mo", "Mo", "O", "O", "O", "O", "O", "S", "O", "O"], "positions": [[1.613, 0.924, 2.03], [-0.036, 3.614, 1.807], [-1.642, 6.42, 1.818], [-3.148, 9.183, 2.039], [4.782, 0.924, 2.059], [3.188, 3.742, 2.019], [1.548, 6.396, 2.061], [0.088, 9.132, 2.046], [7.929, 0.899, 2.062], [6.333, 3.666, 2.051], [4.775, 6.444, 2.029], [3.212, 9.143, 2.077], [11.13, 0.893, 2.003], [9.488, 3.655, 1.937], [7.919, 6.458, 2.006], [6.351, 9.171, 2.049], [-0.012, 1.904, 3.509], [-1.581, 4.589, 3.397], [-3.121, 7.288, 3.517], [-4.747, 10.087, 3.601], [3.181, 1.886, 3.587], [1.409, 4.548, 3.457], [-1.531, 10.057, 3.599], [-3.112, 9.105, 5.125], [1.712, 10.056, 3.592], [0.012, 12.836, 3.624], [6.357, 7.332, 3.581], [4.771, 10.108, 3.586], [3.202, 12.853, 3.556], [1.615, 15.595, 3.553], [7.913, 11.995, 5.118], [0.009, 14.719, 5.127], [-4.697, 6.421, 5.114], [4.801, 11.986, 5.116], [11.106, 11.914, 5.155], [-1.609, 6.328, 4.547], [1.641, 11.911, 5.139], [3.274, 14.726, 5.078], [6.365, 9.18, 5.192], [-0.112, 7.19, 3.483], [1.279, 6.064, 6.491], [3.099, 3.811, 5.067], [4.069, 7.85, 5.828], [-1.556, 15.692, 3.56], [4.897, 6.402, 4.82], [0.069, 6.588, 7.05], [1.123, 6.114, 4.795], [3.264, 9.352, 4.86], [2.329, 7.233, 6.524], [0.093, 9.027, 5.089], [-0.081, 3.693, 4.547], [4.75, 8.08, 7.362]], "held_atoms": [], "kicked_atoms": [38], "direction_of_the_kick": [0, 0, 1], "moves_of_over_0.2_Å_by_the_end_of_the_trial_at_7.75_eV": {"S 10": [-0.1, 0.09, 0.22], "S 11": [0.04, -0.11, 0.28], "S 38": [-0.16, 0.28, 5.09], "O 48": [0.01, 0.16, 0.16], "O 51": [0.45, 0.23, -0.17]}}, "run_times": ["r²SCAN relaxation in VASP (52 atoms): 2,535 s on 16 vCPUs (AMD EPYC).", "single point in VASP (r²SCAN), 6 runs (51 to 52 atoms): 133 to 659 s each on 16 vCPUs (AMD EPYC, Intel Xeon).", "single points of a free atom or molecule in VASP, in several spin states (r²SCAN) (1 atoms): 117 s on 16 vCPUs (AMD EPYC).", "a leg of a r²SCAN trajectory in VASP, 8 runs (52 atoms): 2,058 to 4,715 s each on 16 vCPUs (Intel Xeon).", "single points in VASP (r²SCAN, r²SCAN+rVV10, PBEsol, RPBE), 2 runs (51 to 52 atoms): 339 to 390 s each on 16 vCPUs (AMD EPYC, Intel Xeon).", "single points of a free atom or molecule in VASP, in several spin states (r²SCAN, r²SCAN+rVV10, PBEsol, RPBE) (1 atoms): 101 s on 16 vCPUs (AMD EPYC).", "r²SCAN single point in VASP, with Bader's charges by critic2 (52 atoms): 250 s on 16 vCPUs (AMD EPYC).", "single points in VASP (r²SCAN, HSE06), 2 runs (51 to 52 atoms): 874 to 1,726 s each on 16 vCPUs (AMD EPYC, Intel Xeon).", "single points of a free atom or molecule in VASP, in several spin states (r²SCAN, HSE06) (1 atoms): 87 s on 16 vCPUs (AMD EPYC)."]}